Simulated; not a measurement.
{"formula": "Ti3Fe8Ge", "space_group": "R3m", "property": "plasma frequency and Fermi velocity", "method": {"name": "r²SCAN", "program": "The DFT code and BoltzTraP2 26.3.1", "known_error": "In our tests on 28 metals, its plasma frequencies missed the measured ones by 13% in the median and were mostly too high, most of all in the magnets Fe and FeSn, at 1.7 and 2.6 times the measured."}, "notes": ["BoltzTraP2 interpolated the bands from 144 irreducible k-points. The sums over the Fermi surface are at 300 K, without spin–orbit coupling. The plasma frequency is Drude's, unscreened. All electrons are taken to have one mean free path λ, which isn't calculated. Correlations that make electrons heavier are left out.", "These are the figures of the magnetic order that is given, and can change much with that order.", "The remaining notes are on the crystal's structure and ground state.", "r²SCAN puts the magnetic metals Cr, Fe and Co too low in energy beside many of their compounds, so one that has been made can seem unstable, most of all where that element is among its competing phases.", "r²SCAN can give a metal moments that are too large, or that the real one lacks, and can choose the wrong order."], "structure": {"cell": {"a": 4.816, "c": 23.599}, "sites": [["Ti", "3a", 0, 0, 0], ["Ti", "3a", 0, 0, 0.1272], ["Ti", "3a", 0, 0, 0.5046], ["Fe", "3a", 0, 0, 0.3141], ["Fe", "3a", 0, 0, 0.8141], ["Fe", "9b", 0.1666, 0.8334, 0.3977], ["Fe", "9b", 0.1672, 0.8328, 0.8972], ["Ge", "3a", 0, 0, 0.628]], "relaxed_in": "r²SCAN", "starting_structure": "a guess, made by putting other elements into a known structure and scaling its cell"}, "values": {"plasma_frequency_eV": 2.73, "rms_fermi_velocity_1e5_m_per_s": 2.59, "resistivity_times_mean_free_path_1e-16_ohm_m2": 18.5, "lowest_plasma_frequency_eV": 2.61, "highest_plasma_frequency_eV": 2.95, "resistivity_times_mean_free_path_along_best_axis_1e-16_ohm_m2": 17.4, "resistivity_times_mean_free_path_along_worst_axis_1e-16_ohm_m2": 19.0, "spin_polarisation_of_current_percent": 7}, "ground_state": {"method": "r²SCAN", "program": "dft", "energy_above_hull_meV_per_atom": 91, "magnetic_order": "ferrimagnetic"}, "notes_on_the_results": {"notes": ["The plasma frequency is 2.61 eV in the ab plane and 2.95 along c, with a root mean square of 2.73.", "The resistivity times λ is 19.0 × 10⁻¹⁶ Ω m² in the ab plane and 17.4 along c, with a harmonic mean of 18.5.", "The mean plasma frequency is 2.00 eV for the majority spin and 1.86 eV for the minority spin, which add in squares. In these sums the two spins have 0.25 and 0.31 states per eV and atom, with root-mean-square velocities of 2.84 and 2.37 × 10⁵ m/s. With one relaxation time, the current's spin polarisation is 7%, in favour of the majority spin."]}, "run_times": {"this_property": ["r²SCAN single point with band energies, 3 runs (12 atoms, 500 k-points, spin-polarised): from 25 s (bands at 58 k-points) to 57 s (bands at 320 k-points) on 16 vCPUs (AMD EPYC), summing to 1.9 min.", "BoltzTraP2, band interpolation and Boltzmann transport, 2 runs (12 atoms): 5 s (15 bands, 58 irreducible k-points) and 5 s (16 bands, 144 irreducible k-points) on 4 vCPUs (AMD EPYC).", "Together these used 31 vCPU-minutes."]}}